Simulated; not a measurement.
{"formula": "BaCa2PdO5", "space_group": "Immm", "property": "lattice thermal conductivity", "of": {"temperature_K": 300}, "method": {"name": "harmonic phonons by finite displacements in r²SCAN", "program": "Our DFT code for the forces and phonopy 4.13 for the interpolation, with our own scripts for the force constants and sums", "known_error": "In our tests of r²SCAN, 11 of 136 crystals with a measured structure had an imaginary mode, and in 7 crystals whose lowest mode was at 20i to 73i cm⁻¹, VASP's lay within 9 cm⁻¹ of it."}, "notes": ["The electrons are smeared by 0.15 eV, which weakens any anomaly that comes from the Fermi surface.", "In a metal an imaginary mode can depend on the functional: in our test on a compound without moments, one of about 70i cm⁻¹ in r²SCAN was a real 75 in PBEsol.", "The k-points can move a metal's low modes far: in our tests a denser mesh raised one by half in one metal, and made a large imaginary one real in another.", "Wavevectors q are in the reciprocal axes of the conventional cell."], "caution": "Some of these results are doubtful; see the notes after them.", "structure": {"cell": {"a": 3.893, "b": 5.786, "c": 11.12}, "sites": [["Ba", "2a", 0, 0, 0], ["Ca", "4j", 0.5, 0, 0.2891], ["Pd", "2c", 0.5, 0.5, 0], ["O", "2d", 0.5, 0, 0.5], ["O", "8l", 0, 0.2345, 0.3646]], "relaxed_in": "r²SCAN", "starting_structure": "a calculated one, made by putting other elements into a structure from the Materials Project or the Crystallography Open Database and relaxing it with the learned potential PET-OMat"}, "values": {"conductivity_W_per_m_K": null}, "ground_state": {"method": "r²SCAN", "program": "our DFT code", "energy_above_hull_meV_per_atom": 37, "magnetic_order": "none"}, "notes_on_the_results": {"notes": ["No conductivity was calculated, since the Boltzmann equation needs every phonon to be real.", "The imaginary modes weren't calculated again with more k-points, although too few can make one where the bands are steep.", "There are imaginary modes at 5 of the 5 wavevectors that were calculated. The lowest calculated mode is 317i cm⁻¹ at q = (1/2, 0, 1/2). It has 100% of its kinetic energy on O, and moves the atoms mostly along b. O moves furthest. So the crystal, as calculated, would distort at 0 K.", "The remaining notes are on the crystal's structure and ground state.", "The ground state's bands, in r²SCAN, touch or overlap only slightly, and that functional can close a real gap."]}, "run_times": {"this_property": ["Our DFT code, r²SCAN single point (9 atoms, 512 k-points): 19 s on 4 vCPUs (AMD EPYC).", "Our DFT code, r²SCAN single point, 45 runs: from 14 s (9 atoms, 512 k-points) to 34 s (18 atoms, 256 k-points) on 16 vCPUs (AMD EPYC), summing to 19 min.", "phonopy, phonon spectrum and thermal properties from given force constants (9 atoms): 4 s on 4 vCPUs (AMD EPYC).", "phonopy, phonon density of states from given force constants (9 atoms): 2 s on 4 vCPUs (AMD EPYC).", "Together these used 5.0 vCPU-hours."]}}